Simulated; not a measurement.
{"formula": "AuCr(SO4)2", "space_group": "C2/m", "property": "orbital make-up of the electronic states", "method": {"name": "r²SCAN+U (U = 1 eV on Cr), with Löwdin's projections of the states", "program": "our DFT code", "known_error": "In our tests on eleven compounds of Cr to Ni, VASP's U, which acts on other orbitals than our DFT code's, gave the d states 1 to 9 points more of the valence edge, in one made the lowest empty state another band's, and moved the d states' centre up by up to 0.4 eV and the anion's p down by up to 0.6 in the five where those were compared, while another choice of orbitals often changes a share by 10 to 60% of itself."}, "notes": ["Our DFT code projects the states on free atoms' orbitals, made orthogonal by Löwdin's method, and our own script averages over energy, so counts and shares are approximate.", "A shell's centre is the mean energy of the middle 80% of its filled states, over all its element's atoms, and its marks are the means around their 10% and 90% points. Its count includes its share of the bonds, so a formally empty shell has one too.", "What a shell has below the lowest energy that is counted, as in the 2s bands of N, O and F, is left out, so its count can be short.", "Energies are from the valence-band top, and states are counted down to −12 eV. A shell may have gaps between its marks, so its centre is a mean and needn't be a level. Weight in a distant band can pull a mark far out, and the centre too.", "The U lowers the filled states of the shell that it acts on and raises the empty ones, so these figures depend on its size.", "The shares of the highest filled and the lowest empty state are means over any states that are degenerate with them. Those within 0.3 eV can differ, since a flatter band nearby can outweigh that state.", "The rest of the states lies in shells that aren't named, such as most elements' outer s, or in no orbital, as between the atoms. Most metals' empty p shells aren't projected on, so their neighbours' counts and shares take in part of that weight.", "These states are calculated without spin–orbit coupling, which would split Au 5d.", "The remaining notes are on the crystal's structure and ground state.", "In our tests on oxides, the gap in r²SCAN with a U missed measured ones by 0.5 eV on average, and was about as often too wide as too narrow.", "With spin–orbit coupling a gap in r²SCAN+U is usually too narrow, so it needn't be nearer the real one than the gap without.", "r²SCAN+U can choose the wrong magnetic order, or give one to a crystal that really has none."], "values": {"filled_shells": {"Au 5d": {"electrons_per_atom": 9.6, "centre_eV": -0.93, "lower_mark_eV": -3.4, "upper_mark_eV": -0.2}, "Cr 3d": {"electrons_per_atom": 4.0, "centre_eV": -3.29, "lower_mark_eV": -7.6, "upper_mark_eV": -1.1}, "S 3p": {"electrons_per_atom": 1.2, "centre_eV": -7.79, "lower_mark_eV": -8.9, "upper_mark_eV": -4.2}, "O 2p": {"electrons_per_atom": 4.9, "centre_eV": -4.57, "lower_mark_eV": -8.8, "upper_mark_eV": -1.7}}, "shares_within_0.3_eV_of_the_valence_band_top_percent": {"Au 5d": 56, "O 2p": 16, "Cr 3d": 1, "S 3p": 1, "the rest": 26}, "shares_within_0.3_eV_of_the_conduction_band_bottom_percent": {"Cr 3d": 68, "O 2p": 14, "S 3p": 2, "the rest": 16}, "shares_of_the_highest_filled_state_percent": {"Au 5d": 56, "O 2p": 19, "the rest": 25}, "shares_of_the_lowest_empty_state_percent": {"Cr 3d": 68, "O 2p": 11, "S 3p": 3, "Au 5d": 1, "the rest": 18}}, "structure": {"cell": {"a": 8.336, "b": 5.16, "c": 8.031, "beta": 100.57}, "sites": [["Au", "2a", 0, 0, 0], ["Cr", "2c", 0, 0, 0.5], ["S", "4i", 0.3206, 0, 0.3039], ["O", "4i", 0.2138, 0, 0.4304], ["O", "4i", 0.2352, 0, 0.127], ["O", "8j", 0.0736, 0.2673, 0.6729]], "relaxed_in": "r²SCAN+U (U = 1 eV on Cr)", "starting_structure": "a calculated one from the Alexandria database"}, "ground_state": {"method": "r²SCAN+U", "program": "our DFT code", "energy_above_hull_meV_per_atom": 63, "magnetic_order": "antiferromagnetic"}, "run_times": {"this_property": ["Our DFT code, r²SCAN+U single point with density of states (24 atoms, 60 k-points, 588-point k-mesh for the density of states, spin-polarised): 94 s on 16 vCPUs (AMD EPYC)."]}}